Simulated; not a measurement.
{"formula": "Na2HgSe2", "space_group": "I4/mmm", "property": "band gap", "method": {"name": "HSE06, without phonons or spin–orbit coupling, but for the values that name the coupling", "program": "dft", "known_error": "In our tests on 150 semiconductors to which it gave 1 to 4 eV, HSE06 missed the measured gap by 0.3 eV on average, and was up to about 1 eV too narrow in ionic ones."}, "notes": ["HSE06's band edges were sought on its k-mesh, at points where the ground state's bands lie at or near their edges, and where its own levels pointed to a narrower gap. So a place that symmetry doesn't fix is usually taken from those bands, and is only rough.", "The change that spin–orbit coupling makes to the gap is from HSE06 made self-consistent with it.", "In our tests on 16 gaps under 4 eV, HSE06 with the coupling was 0.2 eV narrower than measured on average, and it can be 1 eV narrower in an ionic crystal.", "Coordinates of k are in the reciprocal axes of the conventional cell."], "values": {"band_gap_eV": 1.97, "gap_type": "indirect", "valence_top_at": "near k = (0.3, 0, 1)", "conduction_bottom_at": "Γ", "least_direct_gap_eV": 2.36, "least_direct_gap_at": "Γ", "band_gap_with_spin_orbit_eV": 1.85, "least_direct_gap_with_spin_orbit_eV": 2.24}, "structure": {"cell": {"a": 4.204, "c": 16.246}, "sites": [["Na", "4e", 0, 0, 0.3345], ["Hg", "2a", 0, 0, 0], ["Se", "4e", 0, 0, 0.1494]], "relaxed_in": "r²SCAN+rVV10", "starting_structure": "a calculated one, made by putting other elements into a structure from the Materials Project or the Crystallography Open Database and relaxing it with the learned potential PET-OMat"}, "ground_state": {"method": "r²SCAN+rVV10", "program": "dft", "energy_above_hull_meV_per_atom": 38, "band_gap_eV": 1.41, "band_gap_with_spin_orbit_eV": 1.29, "magnetic_order": "none"}, "notes_on_the_results": {"notes": ["The remaining notes are on the crystal's structure and ground state.", "The crystal lies 38 meV per atom above another structure of this formula, one built by analogy with a form of Na₂HgS₂, in space group Pbca."]}, "run_times": {"this_property": ["HSE06 single point with band energies, 3 runs (5 atoms): from 6 s (25 k-points, bands at 2 k-points) to 16 s (147 k-points, bands at 4 k-points) on 16 vCPUs (AMD EPYC), summing to 35 s.", "HSE06+SOC single point with band energies (5 atoms, 25 k-points, bands at 2 k-points): 20 s on 16 vCPUs (AMD EPYC).", "Together these used 15 vCPU-minutes."]}}